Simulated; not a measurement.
{"formula": "MgPd2Au3", "space_group": "P-1", "property": "relaxed structure and formation energy", "method": {"name": "r²SCAN", "program": "dft", "known_error": "On alloys and other crystals with few anions or none in our tests, it missed measured formation enthalpies by 0.05 eV per atom and volumes by 1.5% on average. Its competing phases and elements may have used any of our builds. Put on one zero, their energies agreed within 0.13 meV per atom in nine of ten, but about one magnetic run in fifty ended in another state."}, "notes": ["A learned potential took the relaxation's first steps, and DFT finished it. No distortion of lower symmetry was looked for, except any that an order of spins or orbitals brings, so the crystal may be unstable against one.", "The values with spin–orbit coupling rest on a further run, with no atom moved. All the others leave it out.", "The hull is built from a list of measured and predicted phases of these elements, in the same method. Most of those were relaxed by a learned potential and then loosely by DFT, which in a few left the potential's cell as it was.", "In our tests the cohesive energies of 22 transition metals missed by 0.4 eV per atom on average, and a compound carries its elements' errors in proportion.", "The states at the Fermi level are averaged over about 0.1 eV.", "A label such as Pd1 counts that element's sites, in the structure's order.", "The formation energy is relative to hcp Mg, fcc Pd (ferromagnetic in r²SCAN, unlike the real metal; the moments lower that metal by about 10 meV per Pd atom) and fcc Au.", "Our list of phases has no other structure of this formula, so none was compared."], "structure": {"cell": {"a": 4.951, "b": 6.439, "c": 6.988, "alpha": 112.14, "beta": 90.7, "gamma": 105.33}, "sites": [["Mg", "2i", 0.1294, 0.1216, 0.3583], ["Pd", "2i", 0.2096, 0.876, 0.9582], ["Pd", "2i", 0.4448, 0.1257, 0.7028], ["Au", "2i", 0.0354, 0.3653, 0.7835], ["Au", "2i", 0.2971, 0.636, 0.5447], ["Au", "2i", 0.3719, 0.3666, 0.1205]], "relaxed_in": "r²SCAN", "before_relaxation": {"source": "a calculated one from the Alexandria database", "space_group": "P-1", "cell": {"a": 4.988, "b": 6.514, "c": 7.061, "alpha": 112.19, "beta": 90.43, "gamma": 105.53}, "sites": [["Mg", "2i", 0.1294, 0.1214, 0.358], ["Pd", "2i", 0.2099, 0.8764, 0.9586], ["Pd", "2i", 0.4445, 0.1245, 0.7024], ["Au", "2i", 0.0354, 0.3657, 0.7835], ["Au", "2i", 0.2971, 0.6352, 0.5446], ["Au", "2i", 0.3723, 0.3671, 0.1203]]}}, "values": {"formation_energy_eV_per_atom": -0.347, "energy_above_hull_meV_per_atom": 55, "cohesive_energy_eV_per_atom": 3.71, "band_gap_eV": 0.0, "states_at_fermi_level_per_eV_per_atom": 0.31, "unenhanced_sommerfeld_coefficient_mJ_per_K2_per_mol_of_atoms": 0.73, "density_g_per_cm3": 13.93, "volume_Å3_per_atom": 16.45, "magnetic_order": "none", "formation_energy_with_spin_orbit_eV_per_atom": -0.352, "band_gap_with_spin_orbit_eV": 0.0, "states_at_fermi_level_with_spin_orbit_per_eV_per_atom": 0.32, "dimensions_of_bonding": 3, "is_polar": false, "nearest_neighbours_Å": {"Mg–Pd": 2.74, "Mg–Au": 2.78, "Pd–Au": 2.8}, "neighbours": {"Mg": "5 Pd at 2.74 to 2.91 Å, 6 Au at 2.78 to 2.94 Å and 1 Mg at 3.06 Å [cuboctahedron]", "Pd1": "2 Mg at 2.74 and 2.77 Å, 6 Au at 2.80 to 2.91 Å and 4 Pd at 2.83 to 2.91 Å [cuboctahedron]", "Pd2": "6 Au at 2.80 to 2.90 Å, 3 Mg (1 at 2.80, 1 at 2.84 and 1 at 2.91 Å) and 3 Pd (1 at 2.83, 1 at 2.89 and 1 at 2.91 Å) [cuboctahedron]", "Au1": "2 Mg at 2.79 and 2.90 Å, 4 Pd at 2.80 to 2.91 Å and 6 Au at 2.80 to 2.95 Å [cuboctahedron]", "Au2": "3 Mg (1 at 2.79, 1 at 2.89 and 1 at 2.94 Å), 3 Pd (1 at 2.80, 1 at 2.82 and 1 at 2.83 Å) and 6 Au at 2.80 to 2.93 Å [cuboctahedron]", "Au3": "1 Mg at 2.78 Å, 5 Pd at 2.80 to 2.90 Å and 6 Au at 2.85 to 2.91 Å [cuboctahedron]"}, "lowest_mixture_of_other_formulas": [{"formula": "Mg2Pd3Au3", "space_group": "Pmmm", "share_of_atoms": 0.606, "formation_energy_eV_per_atom": -0.554, "structure_is_from": "OQMD"}, {"formula": "Pd3Au8", "space_group": "C2/m", "share_of_atoms": 0.333, "formation_energy_eV_per_atom": -0.099, "structure_is_from": "Alexandria"}, {"formula": "MgPdAu2", "space_group": "P4/mmm", "share_of_atoms": 0.061, "formation_energy_eV_per_atom": -0.536, "structure_is_from": "Alexandria"}], "energy_above_that_mixture_meV_per_atom": 55}, "notes_on_the_results": {"notes": ["No lower state came from starting with parallel spins."]}, "run_times": {"relaxation_and_ground_state": ["The learned potential PET-MAD, first guess at the structure, which DFT may not use (12 atoms): 12 s on 4 vCPUs (Intel Xeon).", "r²SCAN single point (12 atoms, 48 k-points, spin-polarised): 38 s on 4 vCPUs (Intel Xeon).", "r²SCAN single point, 4 runs (12 atoms): from 8 s (160 k-points, light settings) to 33 s (448 k-points) on 16 vCPUs, summing to 81 s.", "r²SCAN relaxation, 2 runs (12 atoms, 5 steps): 24 s (216 k-points) and 36 s (448 k-points) on 16 vCPUs (AMD EPYC).", "r²SCAN single point with band energies (12 atoms, 240 k-points, bands at 584 k-points): 44 s on 16 vCPUs (Intel Xeon).", "r²SCAN single point with density of states (12 atoms, 96 k-points, 768-point k-mesh for the density of states): 10 s on 16 vCPUs (AMD EPYC).", "r²SCAN+SOC single point with density of states (12 atoms, 96 k-points, 768-point k-mesh for the density of states): 2.1 min on 16 vCPUs (Intel Xeon).", "Together these used 88 vCPU-minutes."]}}